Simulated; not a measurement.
{"formula": "K6HF5", "space_group": "C2/m", "property": "spin–orbit splittings at the band edges", "method": {"name": "r²SCAN with spin–orbit coupling", "program": "dft", "known_error": "In our tests on 11 semiconductors with no atom heavier than tellurium, r²SCAN's split-off energies were typically 5% under the measured ones (in Carrier and Wei, arXiv:cond-mat/0403409), while its gaps are usually too narrow, and its spin splittings have had only one test against measurement (Sakano et al., arXiv:1205.3005)."}, "notes": ["The bands, and so the gap, were made self-consistent with spin–orbit coupling, with no atom moved.", "The crystal has an inversion, which with time reversal keeps every level twofold, so no band's spins are split.", "Coordinates of k are in the reciprocal axes of the conventional cell.", "The remaining notes are on the crystal's structure and ground state.", "The gap in r²SCAN is typically 20 to 30% too narrow, by our tests."], "values": {"r²SCAN_gap_without_the_coupling_eV": 5.01, "r²SCAN_gap_with_the_coupling_eV": 5.01, "valence_top_at": "near k = (0.36, 0.95, −0.22)", "conduction_bottom_at": "Γ", "valence_spin_splitting_meV": 0, "valence_spin_splitting_coefficient_α_eV_Å": 0, "conduction_spin_splitting_meV": 0, "conduction_spin_splitting_coefficient_α_eV_Å": 0}, "structure": {"cell": {"a": 6.565, "b": 11.37, "c": 6.564, "beta": 109.49}, "sites": [["K", "4i", 0.2551, 0, 0.7451], ["K", "8j", 0.2456, 0.33, 0.7474], ["H", "2a", 0, 0, 0], ["F", "2d", 0, 0.5, 0.5], ["F", "4g", 0, 0.3332, 0], ["F", "4h", 0, 0.1661, 0.5]], "relaxed_in": "r²SCAN", "starting_structure": "a calculated one from the Alexandria database"}, "ground_state": {"method": "r²SCAN", "program": "dft", "energy_above_hull_meV_per_atom": 2, "magnetic_order": "none"}, "notes_on_the_results": {"notes": ["Without the coupling, neither edge is a threefold level that lies clear of the other bands, so no split-off energy is given."]}, "run_times": {"this_property": ["r²SCAN+SOC single point with band energies (12 atoms, 36 k-points, with a search for the band edges over many further k-points): 24 s on 16 vCPUs (Intel Xeon)."]}}